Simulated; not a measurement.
{"formula": "ZrSnS3", "space_group": "Pnma", "property": "effective masses", "method": {"name": "r²SCAN+rVV10 without spin–orbit coupling or phonons, as the bare bands' conductivity masses, averaged over each edge's carriers at 300 K", "program": "The DFT code and BoltzTraP2 26.3.1", "known_error": "In our tests against HSE06 with spin–orbit coupling, r²SCAN's mean masses were 8% off for the electrons of 12 semiconductors and 13% off for the holes of nine, which were mostly too light."}, "notes": ["A carrier's mass is the harmonic mean over directions.", "The distance to the next band is the least at one k-point, among the states within 0.1 eV of the edge.", "Coordinates of k are in the reciprocal axes of the conventional cell.", "The remaining notes are on the crystal's structure and ground state.", "The gap in r²SCAN+rVV10 is typically 20 to 30% too narrow, by our tests."], "values": {"electron_mass_mₑ": 0.85, "electron_masses_by_direction_mₑ": {"along b": 0.31, "along c": 5.1, "along a": 11}, "electron_density_of_states_mass_mₑ": 2.8, "effective_density_of_conduction_states_at_300_K_per_cm3": 1.2e+20, "conduction_bottom_at": "near k = (0.2, 0, 0)", "distance_to_the_next_conduction_band_eV": 0.0, "hole_mass_mₑ": 0.83, "hole_masses_by_direction_mₑ": {"along a": 0.6, "along b": 0.81, "along c": 1.4}, "hole_density_of_states_mass_mₑ": 1.2, "effective_density_of_valence_states_at_300_K_per_cm3": 3.5e+19, "valence_top_at": "near k = (0.2, 0, 0)", "distance_to_the_next_valence_band_eV": 0.13}, "structure": {"cell": {"a": 9.303, "b": 3.728, "c": 13.83}, "sites": [["Zr", "4c", 0.1622, 0.25, 0.0484], ["Sn", "4c", 0.0445, 0.25, 0.6715], ["S", "4c", 0.0113, 0.25, 0.8921], ["S", "4c", 0.1702, 0.25, 0.4928], ["S", "4c", 0.2719, 0.25, 0.2167]], "relaxed_in": "r²SCAN+rVV10", "starting_structure": "a measured one from the Crystallography Open Database"}, "ground_state": {"method": "r²SCAN+rVV10", "program": "dft", "energy_above_hull_meV_per_atom": 0, "magnetic_order": "none"}, "run_times": {"this_property": ["r²SCAN+rVV10 single point with band energies, 6 runs (20 atoms, 20 k-points): from 13 s (bands at 36 k-points) to 35 s (bands at 320 k-points) on 16 vCPUs (AMD EPYC), summing to 2.3 min.", "r²SCAN+rVV10 single point with band energies (20 atoms, 20 k-points, bands at 1 k-point): 21 s on 4 vCPUs (Intel Xeon).", "BoltzTraP2, band interpolation and Boltzmann transport (20 atoms, 8 bands, 452 irreducible k-points): 28 s on 4 vCPUs (AMD EPYC).", "Together these used 40 vCPU-minutes."]}}